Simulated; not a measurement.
{"step": "SiCl3* → SiCl2* + Cl*", "face": "TiSi(210)", "about": "Part of a network of reactions for the thermal atomic layer deposition of TiSi on itself. The slab was cut from the crystal at rev-vdW-DF2's lattice (a = 6.520, b = 3.632, c = 4.994 Å), and is 8.2 Å thick, with its lowest 56% of atoms held and Si outermost. In rev-vdW-DF2 it had the lowest surface energy of 38 endings of 9 low-index faces that aren't polar, each in its smallest cell, at chemical potentials midway between those of the film's equilibria with its two neighbouring solids. In rev-vdW-DF2's tests of this slab with Cl, CO and an adatom, a finer k-mesh than the energies' moved an energy of adsorption by up to 0.005 eV (0.3%), a wider cell (where the site was the same) by 0.006 eV (0.4%), and more held layers by 0.03 eV (1.6%), where the percentages are of those energies' mean size.", "method": "Plane-wave PAW DFT in our DFT code. rev-vdW-DF2 made the structures and vibrations, from starts that learned potentials proposed, and r²SCAN+rVV10, optB88-vdW and RPBE are single points on those structures. optB88-vdW is close kin to rev-vdW-DF2, so their agreement shows little, and RPBE has no dispersion, so it binds large fragments too weakly. A star marks what is adsorbed. Each fragment is alone in its cell on a clean face, where a film that grows is crowded and rough. Energies are electronic, with no zero-point energy unless they say so. The slab is Ti32Si32, with its lowest 36 atoms held, in a cell of 0.97 nm² by 25 Å, with a dipole correction. Its k-mesh is 2×2 shifted for structures and 3×3 shifted for energies, which are extrapolated from a Gaussian smearing of 0.2 eV. Each energy had a search for lower electronic states. rev-vdW-DF2's also tested for a magnet, and the other methods have spin only where it found one. Wavenumbers are with the slab held still, so by the reduced mass the stretch of a bond to one of its atoms is too low, by up to about half where that atom is much the lighter. Reactants and products are each at their lowest found, and apart, from runs that aren't among those timed here. Atoms count as bonded within 1.22 times the sum of their covalent radii plus 0.1 Å, and hollows of different stacking aren't told apart.", "search": "The learned potential PET-MAD began 18 scans and 40 guesses with the bonds half made, and refined the lowest, which it also tried at 24 other places. Another learned potential climbed from 32 copies of the lowest tops. DFT tried 2 of the lowest paths, and a lower one may exist. Moves between sites and conformers are taken to be faster than the step. One calculator jumped between all these structures, which is the likely cause of any warning on its trajectory's energy.", "known_errors": ["Against 15 barriers of small molecules on Ru, Rh, Ir and NiAl, derived from measurements (three are those of functionals that match molecular beams, one of them RPBE), the mean absolute error was 0.41 eV (46% of the mean size) in rev-vdW-DF2, 0.50 (55%) in r²SCAN+rVV10, 0.35 (39%) in optB88-vdW and 0.16 (18%) in RPBE. On average rev-vdW-DF2 put the 7 from the gas 0.56 eV (77%) too low, the 5 splittings on the surface 0.29 eV (31%) too low and the 3 recombinations 0.28 eV (22%) too high. In rev-vdW-DF2, 29 differences between them of over 0.2 eV (0.87 on average) were 58% off, and 86% had the right sign. So rev-vdW-DF2 missed our pass mark (0.2 eV and 25%, with differences under 50% off and 85% right in sign). RPBE met it. Trends between faces are barely tested. No measured case had a halogen, a precursor or a large ligand, or was on Mo or a silicide.", "A random 162 steps were searched again on PET-MAD alone, about three times as hard and from another seed. In rev-vdW-DF2 its top was over 0.1 eV lower (about 14% of a typical barrier) in 24, and that much higher in 11. Only 10 of the lower ones were converged saddles that lead to the products, and those were at most 0.5 eV lower.", "As a test of the program alone, VASP made r²SCAN+rVV10 single points on the same structures for 1099 steps of smaller fragments without spin. Its barriers differed from our DFT code's by a mean 0.004 eV (0.6% of their mean size), and by at most 0.03."], "outcome": "The top is a saddle that was converged on DFT's forces, with a negative curvature along its mode. DFT relaxations from its two sides gave the structures before and after it. Those could stop at 0.05 eV/Å, so either may be a shelf and no true minimum.", "top_above_the_reactants_eV": {"rev-vdW-DF2": 0.12, "r²SCAN+rVV10": 0.17, "optB88-vdW": 0.1, "RPBE": 0.12, "range": "0.07 eV, 55% of their mean size (0.07 eV without RPBE)"}, "reaction_energy_eV": {"rev-vdW-DF2": -0.13, "r²SCAN+rVV10": -0.04, "optB88-vdW": -0.14, "RPBE": -0.04, "range": "0.10 eV, of values near zero (0.10 eV without RPBE)", "signs": "agree"}, "rates": {"about": "By transition-state theory, at kT/h over the highest in free energy of the top and the two sides, with no tunnelling, diffusion or count of equivalent paths. Where two fragments meet, a constant is per site, and is to be multiplied by both coverages. The adsorbate's atoms vibrate harmonically on a rigid slab, with imaginary modes and those under 50 cm⁻¹ raised to that, which understates the entropy of what is loosely bound.", "°C": [200, 300, 400], "forward": {"rev-vdW-DF2_zero_point_change_to_the_top_eV": -0.01, "rev-vdW-DF2_prefactor_over_the_top_at_300_°C_per_s": "5.6e+12", "log10_rate_constant_per_s": {"rev-vdW-DF2": [11.6, 11.8, 12.0], "r²SCAN+rVV10": [11.1, 11.4, 11.6], "optB88-vdW": [11.8, 12.0, 12.1], "RPBE": [11.6, 11.8, 12.0], "range": [0.7, 0.6, 0.5], "range_without_RPBE": [0.7, 0.6, 0.5]}}, "backward": {"rev-vdW-DF2_zero_point_change_to_the_top_eV": 0.0, "rev-vdW-DF2_prefactor_over_the_top_at_300_°C_per_s": "2.7e+12", "log10_rate_constant_per_s": {"rev-vdW-DF2": [9.8, 10.2, 10.6], "r²SCAN+rVV10": [10.2, 10.6, 10.8], "optB88-vdW": [9.8, 10.3, 10.6], "RPBE": [10.8, 11.1, 11.3], "range": [1.0, 0.9, 0.7], "range_without_RPBE": [0.4, 0.4, 0.2]}}}, "in_rev-vdW-DF2": {"apart": {"SiCl3*": "Cl to 1 Ti (×2); Si to 1 Ti", "Cl*": "Cl to 1 Ti", "SiCl2*": "Cl to 1 Ti (×2); Si to 1 Si and 3 Ti"}, "along_the_path": {"before": {"eV_against_the_top_on_the_structures_mesh": -0.12, "parting_Si2–Cl3_Å": 2.27, "bonded": "Cl to 1 Ti (×2); Si to 1 Ti"}, "top": {"eV_against_the_top_on_the_structures_mesh": 0.0, "parting_Si2–Cl3_Å": 2.85, "bonded": "Cl to 1 Ti (×2); Si to 2 Ti"}, "after": {"eV_against_the_top_on_the_structures_mesh": -0.14, "parting_Si2–Cl3_Å": 4.03, "bonded": "Cl to 1 Ti (×2); Si to 1 Si and 2 Ti"}}, "at_the_top": {"bonds_to_the_slab_Å": {"Cl1–Ti(s)": [2.57], "Si2–Ti(s)": [2.43, 3.16], "Cl3–Ti(s)": [2.36]}, "own_bonds_Å": {"Cl1–Si2": 2.22, "Si2–Cl4": 2.08}, "bader_charge_e": -0.89, "bader_charges_e": {"Cl1": -0.71, "Si2": 1.14, "Cl3": -0.61, "Cl4": -0.72}, "work_function_eV": {"clean": 4.59, "with_it": 5.15}, "d_band_centre_of_the_bonded_atoms_when_clean_eV": 1.03, "largest_move_of_a_slab_atom_Å": 0.29, "wavenumbers_cm-1": "103i 43 60 81 99 126 146 176 209 256 364 512", "structure_Å": "Cl1 0.00 0.00 2.19; Si2 2.08 -0.41 1.53; Cl3 1.81 -3.17 2.18; Cl4 3.09 0.09 3.28; Ti(s) -0.25 0.76 -0.24; Ti(s) 2.63 -0.50 -0.84; Ti(s) 2.00 -3.61 -0.13"}}, "run_times": ["a search for a fragment's poses with the learned potential PET-MAD (68 atoms): 247 s on 16 vCPUs (AMD EPYC).", "a search for a step's saddles with the learned potential PET-MAD (68 atoms): 441 s on 16 vCPUs (Intel Xeon).", "rev-vdW-DF2 search for a saddle and its ends in our DFT code, with the learned potential PET-MAD choosing the steps (68 atoms): 323 s on 16 vCPUs (Intel Xeon).", "rev-vdW-DF2 relaxation of a slab in our DFT code (64 atoms): 52 s on 16 vCPUs (Intel Xeon).", "rev-vdW-DF2 single point on a slab in our DFT code, with a search for lower electronic states, 3 runs (64 to 68 atoms): 60 to 567 s each on 16 vCPUs (AMD EPYC, Intel Xeon).", "r²SCAN+rVV10 single point on a slab in our DFT code, with a search for lower electronic states, 2 runs (64 to 68 atoms): 332 to 346 s each on 16 vCPUs (Intel Xeon).", "optB88-vdW single point on a slab in our DFT code, with a search for lower electronic states, 2 runs (64 to 68 atoms): 28 to 72 s each on 16 vCPUs (AMD EPYC, Intel Xeon).", "RPBE single point on a slab in our DFT code, with a search for lower electronic states, 2 runs (64 to 68 atoms): 26 to 32 s each on 16 vCPUs (Intel Xeon).", "searches for saddles and their ends with a learned potential, and not DFT (68 atoms): 11 s on one shared H100.", "rev-vdW-DF2 force constants of an adsorbate by finite differences in our DFT code (68 atoms): 186 s on 16 vCPUs (AMD EPYC)."]}